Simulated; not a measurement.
{"formula": "YPd5Sn", "space_group": "P4/mmm", "property": "optical response and colour of a metal", "method": {"name": "r²SCAN", "program": "dft", "known_error": "In our tests on 21 metals, its reflectance near 633 nm missed the measured one by 4 percentage points in the median, but by 19 to 28 in copper, TiN and AuAl₂, and in an earlier test by 38 in VN."}, "notes": ["The spectrum is that of independent particles, without local fields or spin–orbit coupling. The free electrons' damping isn't calculated, but taken as 0.1 eV. The transitions between bands are smeared by 0.1 eV, and their lifetimes, which would smooth peaks and dips, are left out.", "A reflectance is a flat surface's at normal incidence, and the colour is that of its mirror reflection in daylight. They and ε are means over polarisations. The film is free-standing and has that mean ε, and the sunlight is AM1.5G. The sphere is far smaller than the wavelength, and a value for a range is a mean over photon energy. The dip is the lowest clear local minimum from 390 to 750 nm, and its place is only rough.", "The lowest plasmon is taken as the first energy at which ε₁ rises through zero with an ε₂ under 2, or under 5 if that zero is sharp."], "values": {"unscreened_plasma_energy_of_free_electrons_eV": 4.01, "least_unscreened_plasma_energy_over_polarisations_eV": 3.78, "polarisation_of_plasmon_and_onset": "none, as they are those of the mean ε", "lowest_plasmon_eV": null, "interband_onset_eV": 0.31, "reflectance_percent": {"450 nm": 54, "550 nm": 57, "633 nm": 60, "650 nm": 60}, "permittivity_at_633_nm": {"ε1": -0.21, "ε2": 29}, "dip_in_reflectance": {"wavelength_nm": 420, "reflectance_percent": 46}, "interband_ε2": {"0.5 eV": 6.0, "0.75 eV": 13, "1 eV": 21, "1.25 eV": 23, "1.5 eV": 30, "2 eV": 28, "3 eV": 13, "5 eV": 7.3}, "plasmonic_quality_−ε1/ε2_at_633_nm": 0.01, "colour_CIELAB": {"L*": 81, "a*": -1, "b*": 4, "C*": 4}, "sunlight_absorbed_by_an_opaque_piece_percent": 45, "daylight_through_a_10_nm_film_percent": 19, "width_of_hyperbolic_range_eV": 0.0, "absorption_of_a_small_sphere_in_water_um2_per_um3": {"400 to 700 nm": 15, "700 to 1350 nm": 3.6}, "mean_interband_ε2_from_800_to_2500_nm": 19}, "structure": {"cell": {"a": 4.106, "c": 7.466}, "sites": [["Y", "1a", 0, 0, 0], ["Pd", "1c", 0.5, 0.5, 0], ["Pd", "4i", 0, 0.5, 0.275], ["Sn", "1d", 0.5, 0.5, 0.5]], "relaxed_in": "r²SCAN", "starting_structure": "a calculated one from the Alexandria database"}, "ground_state": {"method": "r²SCAN", "program": "dft", "energy_above_hull_meV_per_atom": 17, "magnetic_order": "none"}, "notes_on_the_results": {"notes": ["The free electrons' plasma energy is 4.01 eV (4.1 across c and 3.8 along c). The mean ε₁ first rises through zero at 0.65 eV, but with an ε₂ of 15 that is too damped to count as a plasmon. The mean ε has no plasmon up to 24 eV.", "Up to 8 eV, the mean ε₂ of the transitions between bands has a local peak of 32 at 1.7 eV. It first reaches 1 at 0.31 eV.", "At 633 nm, by axis, ε is −2.9 + 28i across c and 5.1 + 31i along c. Depending on the polarisation, it reflects 61% across c and 58% along c, a contrast of 3 points.", "Between 0.5 and 5 eV, a small sphere of it in water absorbs with its most prominent peak at 2.88 eV, where its cross-section for each volume is 27 μm² per μm³ and ε is −1.4 + 9.1i for the polarisation that absorbs most. By 5 eV that cross-section has risen further, to 70. The sphere's plasmon needs ε₁ near −3.5 and a small ε₂.", "From 1.86 eV to 2.46 eV, ε₁ is negative for one polarisation and positive for another, and that is the widest of several such stretches. But to count as hyperbolic it has to be larger in size than ε₂ in both, and no such range is 0.05 eV wide. Within that stretch it comes nearest at 2.00 eV, where ε is −3.7 + 27i across c and 4.0 + 29i along c."]}, "run_times": {"this_property": ["r²SCAN single point with independent-particle optics (7 atoms, 486 k-points, 126 bands, k·p interpolation between the k-points): 97 s on 4 vCPUs (AMD EPYC)."]}}